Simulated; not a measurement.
{"formula": "C24H28F10N2O6", "space_group": "P-1", "property": "relaxed structure and formation energy", "method": {"name": "r²SCAN+rVV10", "program": "dft", "known_error": "On molecular and organic crystals with hydrogen in our tests, none with a Hubbard U, it put 14 formation energies 0.1 eV per atom below their measured enthalpies, and made volumes 5% too small, on average. Its competing phases and elements may have used any of our builds. Put on one zero, their energies agreed within 0.13 meV per atom in nine of ten, but about one magnetic run in fifty ended in another state."}, "notes": ["The hull is built from a list of measured and predicted phases of these elements, in the same method. Most of those were relaxed by a learned potential and then loosely by DFT, which in a few left the potential's cell as it was.", "The formation energy leaves out zero-point energy, which matters with so much hydrogen, and in our tests those of compounds rich in N–H bonds lay 0.06 to 0.19 eV per atom below their measured enthalpies.", "The cohesive energy is relative to free atoms, and not to free molecules.", "An organic compound can lie far above the hull and still keep, since its bonds change only over high barriers.", "The groups are judged by their atoms' distances, and leave out bonds to metals.", "A label such as C1 counts that element's sites, in the structure's order.", "The formation energy is relative to graphite, H₂ molecules, O₂ molecules, N₂ molecules and F₂ molecules.", "Our list of phases has no other structure of this formula, so none was compared.", "In a crystal of molecules, the gap in r²SCAN+rVV10 was typically 35 to 45% narrower than by G₀W₀ in our tests."], "values": {"formation_energy_eV_per_atom": -0.49, "energy_above_hull_meV_per_atom": 365, "cohesive_energy_eV_per_atom": 4.58, "band_gap_eV": 3.49, "gap_is_direct": false, "least_direct_gap_eV": 3.54, "density_g_per_cm3": 1.64, "volume_Å3_per_atom": 9.11, "magnetic_order": "none", "covalent_groups_of_non_metals_per_formula_unit": {"C6H2F5N": 2, "C12H24O6": 1}, "dimensions_of_bonding": 0, "is_polar": false, "nearest_neighbours_Å": {"H–N": 1.01, "C–H": 1.09, "C–F": 1.34, "C–N": 1.37, "C–O": 1.41}, "neighbours": {"C1, C3, C5, C6 and C8": "1 F at 1.34 to 1.35 Å and 2 C at 1.38 to 1.40 Å", "C2": "1 N at 1.37 Å and 2 C at 1.40 Å", "C4, C7, C9, C10, C11 and C12": "2 H at 1.09 to 1.10 Å (107 to 109° apart), 1 O at 1.41 to 1.42 Å and 1 C at 1.50 Å (O–C–C 107 to 110°)", "H1 and H4": "1 N at 1.01 to 1.02 Å, facing 1 O at 2.03 to 2.20 Å (N–H···O 142 to 172°)", "H2, H3, H5, H6, H7, H8, H9, H10, H11, H12, H13 and H14": "1 C at 1.09 to 1.10 Å", "O1, O2 and O3": "2 C at 1.41 to 1.42 Å (111 to 113° apart)", "N": "2 H at 1.01 and 1.02 Å (113° apart) and 1 C at 1.37 Å", "F1, F2, F3, F4 and F5": "1 C at 1.34 to 1.35 Å"}, "lowest_mixture_of_other_formulas": [{"formula": "(H3O)F", "space_group": "Pnma", "share_of_atoms": 0.429, "formation_energy_eV_per_atom": -1.363, "structure_is_from": "the Materials Project"}, {"formula": "C", "share_of_atoms": 0.343}, {"formula": "NH4HF2", "space_group": "Pmna", "share_of_atoms": 0.229, "formation_energy_eV_per_atom": -1.183, "structure_is_from": "the Materials Project"}], "energy_above_that_mixture_meV_per_atom": 365}, "structure": {"cell": {"a": 9.126, "b": 9.45, "c": 9.221, "alpha": 102.86, "beta": 105.74, "gamma": 115.25}, "sites": [["C", "2i", 0.0041, 0.2166, 0.4764], ["C", "2i", 0.0008, 0.427, 0.6829], ["C", "2i", 0.0774, 0.738, 0.4313], ["C", "2i", 0.1087, 0.936, 0.1373], ["C", "2i", 0.1676, 0.3374, 0.4905], ["C", "2i", 0.1628, 0.5463, 0.6898], ["C", "2i", 0.1966, 0.2582, 0.9624], ["C", "2i", 0.2446, 0.504, 0.596], ["C", "2i", 0.2756, 0.9579, 0.121], ["C", "2i", 0.3537, 0.4181, 0.0998], ["C", "2i", 0.4719, 0.8554, 0.1682], ["C", "2i", 0.4848, 0.7144, 0.2084], ["H", "2i", 0.0114, 0.4162, 0.1352], ["H", "2i", 0.0923, 0.0421, 0.126], ["H", "2i", 0.1184, 0.937, 0.2585], ["H", "2i", 0.1623, 0.6253, 0.2007], ["H", "2i", 0.1811, 0.2733, 0.8453], ["H", "2i", 0.2198, 0.1525, 0.9566], ["H", "2i", 0.2627, 0.9457, -0.0039], ["H", "2i", 0.3491, 0.4172, 0.2173], ["H", "2i", 0.388, 0.0851, 0.2065], ["H", "2i", 0.3828, 0.2668, 0.7721], ["H", "2i", 0.4201, 0.0213, 0.7358], ["H", "2i", 0.467, 0.7139, 0.3217], ["H", "2i", 0.482, 0.8508, 0.0514], ["H", "2i", 0.4772, 0.4248, 0.1001], ["O", "2i", 0.0391, 0.2208, 0.9861], ["O", "2i", 0.3044, 0.8315, 0.1568], ["O", "2i", 0.3494, 0.5595, 0.0758], ["N", "2i", 0.0835, 0.5313, 0.2288], ["F", "2i", 0.0769, 0.9442, 0.6291], ["F", "2i", 0.2399, 0.8568, 0.4543], ["F", "2i", 0.2485, 0.295, 0.4032], ["F", "2i", 0.2409, 0.7097, 0.7892], ["F", "2i", 0.3979, 0.6243, 0.6061]], "relaxed_in": "r²SCAN+rVV10", "before_relaxation": {"source": "a measured one from the Crystallography Open Database", "space_group": "P-1", "cell": {"a": 9.249, "b": 9.81, "c": 9.886, "alpha": 105.14, "beta": 105.8, "gamma": 114.81}, "sites": [["C", "2i", 0.0177, 0.2348, 0.477], ["C", "2i", 0.0208, 0.4335, 0.6843], ["C", "2i", 0.0563, 0.7258, 0.4285], ["C", "2i", 0.0907, 0.9174, 0.1347], ["C", "2i", 0.1715, 0.3544, 0.488], ["C", "2i", 0.1747, 0.5523, 0.6899], ["C", "2i", 0.2146, 0.2757, 0.9809], ["C", "2i", 0.2495, 0.5141, 0.5949], ["C", "2i", 0.2566, 0.9441, 0.1282], ["C", "2i", 0.3611, 0.436, 0.1119], ["C", "2i", 0.4555, 0.8518, 0.1763], ["C", "2i", 0.4759, 0.7247, 0.2155], ["H", "2i", 0.002, 0.434, 0.153], ["H", "2i", 0.076, 0.0079, 0.1273], ["H", "2i", 0.0943, 0.9156, 0.2331], ["H", "2i", 0.133, 0.609, 0.209], ["H", "2i", 0.2065, 0.2828, 0.8834], ["H", "2i", 0.2387, 0.189, 0.9837], ["H", "2i", 0.2491, 0.9365, 0.0265], ["H", "2i", 0.353, 0.4387, 0.2082], ["H", "2i", 0.3539, 0.0542, 0.2057], ["H", "2i", 0.4045, 0.2507, 0.7606], ["H", "2i", 0.4539, 0.0384, 0.7409], ["H", "2i", 0.4551, 0.7244, 0.3064], ["H", "2i", 0.4677, 0.8469, 0.081], ["H", "2i", 0.4735, 0.4483, 0.1211], ["O", "2i", 0.052, 0.2339, 0.9886], ["O", "2i", 0.288, 0.8215, 0.1569], ["O", "2i", 0.352, 0.5658, 0.0865], ["N", "2i", 0.0574, 0.5288, 0.2247], ["F", "2i", 0.0646, 0.9233, 0.6289], ["F", "2i", 0.211, 0.8468, 0.447], ["F", "2i", 0.2457, 0.3153, 0.3974], ["F", "2i", 0.2535, 0.7114, 0.7919], ["F", "2i", 0.3985, 0.6341, 0.6057]]}}, "measured": ["Measured at an unlisted temperature: a = 9.249 Å, b = 9.810 Å, c = 9.886 Å, α = 105.14°, β = 105.80° and γ = 114.81° (Vaganova et al., CrystEngComm, 2018; COD 7229853). The relaxed volume is 9.8% smaller. In the measured cell, the relaxed fractional coordinates put every atom but H within 0.23 Å of its measured place, and every H within 0.38 Å. A measured place of H is often rough, above all where it was found with X-rays, which hardly see H and put it too near the atom that it is bonded to."], "notes_on_the_results": {"notes": ["DFT reaches this structure both by itself and after a learned potential has taken the relaxation's first steps. No distortion of lower symmetry was looked for, except any that an order of spins or orbitals brings, so the crystal may be unstable against one.", "Its volume ends 10% smaller and its cell's c ends 7% shorter than in the measured structure from which it began. The calculation leaves out thermal and zero-point expansion.", "The strongest bonds, judged by their lengths, form separate C₁₂H₂₄O₆ and C₆H₂NF₅ groups, and the shortest contact between those is H–O at 2.03 Å. Between atoms other than H it is O–F at 2.94 Å.", "No moments survive from a start with parallel spins.", "The band gap is indirect, from the zone-boundary point k = (0.5, −0.5, 0) to the zone-boundary point k = (0, 0, 0.5). The least direct gap lies at Γ. Here k is in the reciprocal axes of the conventional cell."]}, "run_times": {"relaxation_and_ground_state": ["The learned potential PET-MAD, first guess at the structure, which DFT may not use (70 atoms): 29 s on 4 vCPUs (Intel Xeon).", "r²SCAN+rVV10 single point, 2 runs (70 atoms, 3×3×3 k-mesh, spin-polarised): 28 to 33 s each on 16 vCPUs (Intel Xeon).", "r²SCAN+rVV10 relaxation, 5 runs (70 atoms): from 19 s (3×3×3 k-mesh, 2 steps) to 96 s (3×3×3 k-mesh, 14 steps) on 16 vCPUs (Intel Xeon), summing to 3.9 min.", "r²SCAN+rVV10 single point with band energies, 2 runs (70 atoms, 3×3×3 k-mesh): 34 s (bands at 54 k-points) and 91 s (bands at 106 k-points) on 16 vCPUs (Intel Xeon).", "Together these used 1.9 vCPU-hours."]}}